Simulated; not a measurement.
{"formula": "Mo6RuGa", "space_group": "Pm-3", "property": "optical response and colour of a metal", "method": {"name": "r²SCAN", "program": "dft", "known_error": "In our tests on 21 metals, its reflectance near 633 nm missed the measured one by 4 percentage points in the median, but by 19 to 28 in copper, TiN and AuAl₂, and in an earlier test by 38 in VN."}, "notes": ["The spectrum is that of independent particles, without local fields or spin–orbit coupling. The free electrons' damping isn't calculated, but taken as 0.1 eV. The transitions between bands are smeared by 0.1 eV, and their lifetimes, which would smooth peaks and dips, are left out.", "A reflectance is a flat surface's at normal incidence, and the colour is that of its mirror reflection in daylight. They and ε are means over polarisations. The film is free-standing and has that mean ε, and the sunlight is AM1.5G. The sphere is far smaller than the wavelength, and a value for a range is a mean over photon energy.", "These are the figures of the magnetic order that is given, and can change much with that order. The plasma energy and colour can be far off if the moments are false.", "The lowest plasmon is taken as the first energy at which ε₁ rises through zero with an ε₂ under 2, or under 5 if that zero is sharp. The strongest peak of energy loss can lie far higher. Over 8 eV ε₁ often grazes zero, so the plasmon can be many eV wide, and another zero could have counted. Its energy hasn't been tested against measurement.", "The remaining notes are on the crystal's structure and ground state.", "r²SCAN can give a metal moments that are too large, or that the real one lacks, and can choose the wrong order."], "caution": "The crystal's structure or ground state is in some doubt; see the notes after the results.", "values": {"unscreened_plasma_energy_of_free_electrons_eV": 3.63, "lowest_plasmon_eV": 18.28, "interband_onset_eV": null, "reflectance_percent": {"450 nm": 65, "550 nm": 67, "633 nm": 66, "650 nm": 66}, "permittivity_at_633_nm": {"ε1": 0.51, "ε2": 45}, "interband_ε2": {"0.5 eV": 113, "0.75 eV": 59, "1 eV": 71, "1.25 eV": 52, "1.5 eV": 46, "2 eV": 45, "3 eV": 25, "5 eV": 14}, "colour_CIELAB": {"L*": 86, "a*": -2, "b*": 2, "C*": 3}, "sunlight_absorbed_by_an_opaque_piece_percent": 33, "daylight_through_a_10_nm_film_percent": 9, "absorption_of_a_small_sphere_in_water_um2_per_um3": {"400 to 700 nm": 7.8, "700 to 1350 nm": 2.7}, "mean_interband_ε2_from_800_to_2500_nm": 64}, "structure": {"cell": {"a": 4.954}, "sites": [["Mo", "6f", 0.2514, 0, 0.5], ["Ru", "1a", 0, 0, 0], ["Ga", "1b", 0.5, 0.5, 0.5]], "relaxed_in": "r²SCAN", "starting_structure": "a calculated one, made by putting other elements into a structure from the Materials Project or the Crystallography Open Database and relaxing it with the learned potential PET-OMat"}, "ground_state": {"method": "r²SCAN", "program": "dft", "energy_above_hull_meV_per_atom": 80, "magnetic_order": "ferromagnetic"}, "notes_on_the_results": {"notes": ["The DFT code found the electrons' ground state again for the spectrum, with its own PAW datasets, at the structure that an earlier build had relaxed. The spectrum's ε₁ includes, at each photon energy, the part from the empty bands above those that are summed, and from the atoms' cores where their datasets allow that.", "The mean ε₁ first rises through zero at 0.75 eV, but with an ε₂ of 62 that is too damped to count as a plasmon. The lowest zero that is sharp, or has little loss, is the plasmon at 18.28 eV.", "The mean ε₂ of the transitions between bands is already over 1 at 0.3 eV, the lowest energy that is looked at, so no onset is given. A clear window, in which it stays under 1 just above the plasmon, is looked for only where the plasmon lies under 5 eV.", "The absorption of a small sphere of it in water has no strong, clear peak between 0.5 and 5 eV, but rises to 36 μm² per μm³ by 5 eV. The sphere's plasmon needs ε₁ near −3.5 and a small ε₂.", "ε₁ only grazes zero at the plasmon of 18.28 eV, so a small change in ε₁ would remove that crossing. At energies just above the plasmon it stays under 0.05, and it turns negative again at 18.66 eV. Its widest positive stretch after that is from 23.33 eV to the spectrum's end, at 24.00 eV.", "The remaining notes are on the crystal's structure and ground state.", "The ground state leaves out spin–orbit coupling, which is strong on Ru, and can change or remove the moments, and with them the order and any gap."]}, "run_times": {"this_property": ["r²SCAN single point with independent-particle optics (8 atoms, 686 k-points, 74 empty bands, k·p interpolation between the k-points, spin-polarised): 29 s on 16 vCPUs (Intel Xeon)."]}}